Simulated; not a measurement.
{"formula": "KAsH2", "space_group": "Pmmn", "property": "orbital make-up of the electronic states", "method": {"name": "r²SCAN, with Löwdin's projections of the states", "program": "our DFT code", "known_error": "In our tests on 61 crystals, our DFT code and VASP agreed within 0.05 eV on a centre and 1 point on a share nine times in ten, but another choice of orbitals often changes a share by 10 to 60% of itself, and typically moves a centre by 0.1 eV, or by 0.3 for an early metal's d and 0.7 for a metal's p."}, "notes": ["Our DFT code projects the states on free atoms' orbitals, made orthogonal by Löwdin's method, and our own script averages over energy, so counts and shares are approximate.", "A shell's centre is the mean energy of the middle 80% of its filled states, over all its element's atoms, and its marks are the means around their 10% and 90% points. Its count includes its share of the bonds, so a formally empty shell has one too.", "Energies are from the valence-band top, and states are counted down to −12 eV, or −17 for K 3p, As 4s and As 4p. A shell may have gaps between its marks, so its centre is a mean and needn't be a level. Weight in a distant band can pull a mark far out, and the centre too.", "The shares of the highest filled and the lowest empty state are means over any states that are degenerate with them. Those within 0.3 eV can differ, since a flatter band nearby can outweigh that state.", "The rest of the states lies in shells that aren't named, such as most elements' outer s, or in no orbital, as between the atoms. At the lowest empty state it is so large that the named shells are a poor description. Most metals' empty p shells aren't projected on, so their neighbours' counts and shares take in part of that weight.", "The remaining notes are on the crystal's structure and ground state.", "The gap in r²SCAN is typically 20 to 30% too narrow, by our tests."], "structure": {"origin_choice": 2, "cell": {"a": 4.467, "b": 5.46, "c": 7.105}, "sites": [["K", "2a", 0.25, 0.25, 0.2454], ["As", "2a", 0.25, 0.25, 0.768], ["H", "4f", 0.0054, 0.25, 0.6184]], "relaxed_in": "r²SCAN", "starting_structure": "a calculated one from the Alexandria database"}, "values": {"filled_shells": {"K 3p": {"electrons_per_atom": 6.0, "centre_eV": -14.24, "lower_mark_eV": -14.3, "upper_mark_eV": -14.2}, "As 4s": {"electrons_per_atom": 1.6, "centre_eV": -10.2, "lower_mark_eV": -11.5, "upper_mark_eV": -3.2}, "As 4p": {"electrons_per_atom": 4.0, "centre_eV": -2.35, "lower_mark_eV": -5.1, "upper_mark_eV": -0.5}, "H 1s": {"electrons_per_atom": 1.0, "centre_eV": -6.24, "lower_mark_eV": -11.4, "upper_mark_eV": -3.3}}, "shares_within_0.3_eV_of_the_valence_band_top_percent": {"As 4p": 96, "the rest": 4}, "shares_within_0.3_eV_of_the_conduction_band_bottom_percent": {"As 4p": 34, "H 1s": 26, "As 4s": 5, "the rest": 35}, "shares_of_the_highest_filled_state_percent": {"As 4p": 99, "the rest": 1}, "shares_of_the_lowest_empty_state_percent": {"As 4s": 27, "As 4p": 7, "H 1s": 5, "the rest": 60}}, "ground_state": {"method": "r²SCAN", "program": "our DFT code", "energy_above_hull_meV_per_atom": 1, "magnetic_order": "none"}, "notes_on_the_results": {"notes": ["The highest energy at which K 3p holds most of the states is −14.15 eV, and the next band begins 2.50 eV above that."]}, "run_times": {"this_property": ["Our DFT code, r²SCAN single point with density of states (8 atoms, 120 k-points, 1,040-point k-mesh for the density of states): 13 s on 16 vCPUs (Intel Xeon)."]}}